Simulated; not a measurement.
{"formula": "Sc2Hf3Co2", "space_group": "C2/m", "property": "Bader charges", "method": {"name": "r²SCAN, with Bader's analysis of the density", "program": "our DFT code", "known_error": "In our tests on over 100 crystals, our DFT code's and VASP's mean charges of an element differed by 0.01 e in the median, and by about 0.3 e at most, in perchlorates, where our DFT code's match a calculation with all the electrons."}, "notes": ["Sites are numbered by element in the order of the structure's list, and are given only where an element's atoms differ by 0.05 e or more.", "A Bader charge is not an oxidation state: in a salt it's usually smaller, and in an alloy it also counts how the atoms share the space.", "Our own script averages the atoms' charges, and gives any maximum of the density on a bond between two like atoms of a non-metal or metalloid to those atoms.", "Electrons between the atoms, as in an electride, count as an atom's unless the density has a maximum there.", "The values leave out spin–orbit coupling.", "The remaining notes are on the crystal's structure and ground state.", "r²SCAN puts the magnetic metals Cr, Fe and Co too low in energy beside many of their compounds, so one that has been made can seem unstable, most of all where that element is among its competing phases.", "r²SCAN can give a metal moments that are too large, or that the real one lacks, and can choose the wrong order."], "structure": {"cell": {"a": 11.207, "b": 3.251, "c": 8.217, "beta": 115.69}, "sites": [["Sc", "4i", 0.3447, 0, 0.1906], ["Hf", "2a", 0, 0, 0], ["Hf", "4i", 0.1182, 0, 0.4396], ["Co", "4i", 0.3277, 0, 0.7634]], "relaxed_in": "r²SCAN", "starting_structure": "a calculated one from the Alexandria database"}, "values": {"mean_charges_e": {"Sc": 1.33, "Hf": 0.58, "Co": -2.2}, "charges_of_unlike_sites_e": {"Hf1": 0.63, "Hf2": 0.56}, "mean_basin_volumes_Å3": {"Sc": 13.0, "Hf": 20.7, "Co": 23.4}}, "ground_state": {"method": "r²SCAN", "program": "our DFT code", "energy_above_hull_meV_per_atom": 71, "magnetic_order": "antiferromagnetic"}, "run_times": {"this_property": ["Our DFT code, r²SCAN single point with Bader charges (14 atoms, 450 k-points, spin-polarised): 3.1 min on 16 vCPUs (AMD EPYC)."]}}